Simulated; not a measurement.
{"material": "amorphous Co₈₀B₁₃Hf₇", "nominal_atomic_percent": {"B": 13.0, "Co": 80.0, "Hf": 7.0}, "how_its_cells_were_made": "The learned potential PET-OMat-S 1.0 cooled 4 melts of about 100 atoms (starting temperature 2500 to 2800 K) at 70 to 78 K/ps, with its pressure corrected to DFT's, to 45% of their starting temperature, and then to 300 K in a few ps. VASP, in r²SCAN at one k-point, with collinear spin from a ferromagnetic start, then relaxed each glass's atoms and volume at 0 K. So fast a quench leaves more disorder than a real glass has, and the composition may really crystallise or unmix.", "cell": "Number 4 of 4. One cell's values scatter about the glass's.", "atoms_in_the_cell": {"B": 13, "Co": 81, "Hf": 7}, "structure": {"method": "A learned potential's quench, relaxed in r²SCAN by VASP.", "cubic_cell_side_angstrom": 10.296, "positions_angstrom": {"B": [[2.81, 1.77, 3.7], [7.17, 6.7, 4.98], [3.5, 3.75, 5.89], [0.12, 7.52, 7.78], [5.5, 10.09, 2.45], [3.35, 2.99, 9.07], [5.53, 6.81, 4.18], [3.55, 7.34, 1.78], [9.34, 5.73, 2.83], [8.2, 8.39, 4.53], [2.8, 9.02, 9.61], [7.29, 6.94, 8.01], [8.73, 4.99, 7.16]], "Co": [[1.76, 4.37, 9.48], [1.62, 2.6, 0.81], [2.15, 3.38, 7.32], [5.96, 7.5, 6.36], [9.84, 7.21, 4.21], [1.34, 9.21, 8.13], [0.43, 5.95, 0.21], [3.74, 1.61, 5.73], [8.42, 5.51, 0.74], [8.59, 7.06, 6.4], [4.11, 1.48, 2.29], [7.48, 7.45, 10.2], [10.25, 8.18, 9.87], [8.73, 1.32, 6.81], [6.13, 4.84, 4.0], [3.79, 9.5, 1.24], [5.68, 3.32, 9.74], [5.84, 1.35, 3.96], [6.13, 9.22, 0.58], [3.02, 5.67, 7.39], [4.06, 3.48, 3.86], [5.58, 3.22, 5.64], [7.8, 2.91, 4.95], [2.6, 9.56, 6.05], [3.29, 1.26, 10.24], [2.0, 6.98, 9.03], [3.94, 10.08, 4.01], [8.64, 9.58, 0.39], [10.08, 3.93, 1.46], [8.7, 2.23, 2.83], [1.55, 0.45, 4.51], [9.65, 1.5, 0.63], [8.63, 8.68, 8.28], [8.55, 5.19, 4.92], [4.28, 7.55, 10.17], [1.32, 1.9, 8.97], [9.06, 6.32, 8.75], [4.69, 3.99, 7.62], [6.77, 5.24, 6.57], [1.22, 10.22, 0.1], [3.96, 7.81, 5.19], [4.62, 9.96, 9.21], [3.72, 8.15, 7.78], [0.93, 1.3, 6.76], [7.95, 0.34, 4.44], [9.5, 7.5, 1.7], [7.43, 9.36, 6.48], [2.96, 0.62, 7.87], [4.53, 5.5, 5.62], [9.86, 0.37, 8.7], [5.11, 8.03, 2.66], [0.52, 5.43, 7.51], [5.0, 1.75, 8.08], [7.45, 8.88, 2.46], [1.0, 5.99, 2.53], [7.53, 6.74, 3.08], [10.16, 4.01, 3.84], [9.92, 3.57, 6.26], [6.16, 8.55, 8.49], [7.68, 3.05, 0.62], [9.87, 1.66, 4.81], [5.97, 3.05, 2.34], [3.98, 5.06, 9.57], [3.84, 3.45, 1.0], [7.91, 4.32, 2.66], [0.75, 2.05, 2.84], [7.38, 0.81, 1.8], [4.93, 9.8, 6.63], [2.73, 5.73, 1.02], [6.1, 9.11, 4.5], [6.44, 1.17, 6.25], [7.11, 5.0, 9.08], [1.75, 2.84, 5.0], [2.12, 3.98, 2.67], [2.06, 0.35, 2.17], [3.76, 5.95, 3.31], [1.79, 8.04, 0.99], [1.65, 7.47, 6.45], [7.27, 3.14, 7.51], [5.54, 1.3, 0.55], [5.29, 6.33, 8.28]], "Hf": [[10.06, 9.31, 5.92], [1.73, 5.37, 5.06], [9.53, 3.5, 9.05], [9.84, 9.9, 2.74], [1.99, 8.2, 3.61], [7.26, 0.82, 9.01], [5.68, 5.66, 1.35]]}}, "density": {"method": "The volume that VASP's r²SCAN gave after the learned potential's quench.", "known_error": "Against 31 measured amorphous metals it was 3% high on average, and its root-mean-square error in a change was 9%.", "g_per_cm3": 9.38}}